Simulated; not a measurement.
{"formula": "Cs2CuCl4", "space_group": "Pnma", "property": "the elastic constants, and the bulk, shear and Young's moduli", "method": {"name": "small strains, starting from the crystal as relaxed in PBE+D3", "program": "our DFT code", "run_in": "PBE+D3", "as_run": ["Our DFT code strained the relaxed crystal, in PBE+D3."], "in_general": "The cell is strained slightly along each independent direction, its atoms are relaxed, and the elastic constants are read from the stresses, in the ground state's own method and magnetic order. The moduli are Hill's means for a dense polycrystal at 0 K. They say how a perfect crystal gives at first, and nothing of when it yields or breaks. Our DFT code, VASP or ABINIT gives the forces and stresses, and our own scripts fit the constants to them. Outside our DFT code they also relax the atoms, and they correct VASP's stress for its cutoff."}, "notes": ["Our DFT code strained the relaxed crystal, in PBE+D3."], "caution": "Some of these results are doubtful; see the notes after them.", "values": {"bulk_modulus_in_GPa": 13, "shear_modulus_in_GPa": 4, "Young's_modulus_in_GPa": 10}, "structure": {"cell": {"a": 9.814, "b": 7.602, "c": 12.28}, "sites": [["Cs", "4c", 0.0119, 0.25, 0.1709], ["Cs", "4c", 0.1346, 0.25, 0.6036], ["Cu", "4c", 0.2306, 0.25, 0.917], ["Cl", "4c", 0.0049, 0.25, 0.8765], ["Cl", "4c", 0.3495, 0.25, 0.0747], ["Cl", "8d", 0.2118, 0.0178, 0.358]], "relaxed_in": "PBE+D3", "starting_structure": "a measured one from the Crystallography Open Database"}, "notes_on_the_results": {"notes": ["Elastic constants in GPa (atoms relaxed under strains of about 1%, x along a and y in the plane of a and b, averaged over magnetic domains): C₁₁ = 22.0, C₁₂ = 6.4, C₁₃ = 11.1, C₂₂ = 23.9, C₂₃ = 8.3, C₃₃ = 23.3, C₄₄ = 0.9, C₅₅ = 5.5, C₆₆ = 3.5.", "A polycrystal, by Hill's mean: bulk modulus 13.4 GPa, shear modulus 3.7 GPa, Young's modulus 10.3 GPa, Poisson's ratio 0.37. The crystal is so anisotropic that the mean is only a rough guide, since Reuss's and Voigt's bounds put the shear modulus between 2.6 and 4.9 GPa."]}, "run_times": {"this_calculation": ["Our DFT code, PBE+D3 relaxation in a fixed cell for the elastic constants, 9 runs (56 atoms, 36 k-points, spin-polarised): from 2.5 min (4 steps) to 12 min (6 steps) on 16 vCPUs, summing to 54 min.", "Our DFT code, PBE+D3 single point for the elastic constants (56 atoms, 36 k-points, spin-polarised): 2.0 min on 16 vCPUs (Intel Xeon).", "Together these used 15 vCPU-hours."]}}